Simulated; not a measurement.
{"formula": "Sr3IrSb3", "space_group": "C2/m", "property": "Mössbauer parameters", "of": {"nucleus": "193Ir"}, "method": {"name": "r²SCAN+rVV10", "program": "dft", "known_error": "These runs use's own PAW data, which differ from the ground state's."}, "notes": ["Spin–orbit coupling is left out, which can move the gradients at and beside Ir and Sb. In our tests it moved some heavy elements' by next to nothing, and Bi's in Bi₂Se₃ by over half."], "structure": {"cell": {"a": 12.02, "b": 4.514, "c": 16.343, "beta": 107.89}, "sites": [["Sr", "4i", 0.027, 0, 0.2395], ["Sr", "4i", 0.1807, 0, 0.0829], ["Sr", "4i", 0.3889, 0, 0.3934], ["Ir", "4i", 0.3234, 0, 0.6054], ["Sb", "4i", 0.1365, 0, 0.4598], ["Sb", "4i", 0.2497, 0, 0.7437], ["Sb", "4i", 0.4472, 0, 0.0675]], "relaxed_in": "r²SCAN+rVV10", "starting_structure": "a calculated one from the Alexandria database"}, "values": {"sites": {"Ir": {"isomer_shift_mm_per_s": -0.2, "quadrupole_splitting_mm_per_s": 1.93, "Vzz_1e21_V_per_m2": 12.1, "asymmetry": 0.47, "Vzz_axis": "towards a neighbouring Sb"}}}, "ground_state": {"method": "r²SCAN+rVV10", "program": "dft", "energy_above_hull_meV_per_atom": 106, "magnetic_order": "none"}, "notes_on_the_results": {"notes": ["The parameters are for atoms at rest. Velocities are for the γ ray of 73 keV. The splitting has the sign of eQVzz, for the ground level's tabulated quadrupole moment Q of +751 mb (Stone, IAEA, INDC(NDS)-0833, 2021).", "By Löwdin's projections in the DFT code, Ir's d orbitals hold 8.22 electrons, and dxy + dx²−y² − (dxz + dyz)/2 − dz² is −0.07, with z along the axis of Vzz. These counts move charge from anions to cations, so they compare only between sites with like neighbours, and to about 0.03 electron. A positive imbalance makes Vzz more positive, but uneven p orbitals, which aren't counted, often outweigh it.", "The isomer shift is against Ir metal, from the density at the nucleus by a straight line that is fitted to the measured shifts of 7 sites. So few sites make the known error itself unsure, and five of them are complex ions, which we calculated in salts of our own choice."]}, "run_times": {"this_property": ["r²SCAN+rVV10 single point with electric field gradients (14 atoms, 480 k-points): 92 s on 16 vCPUs (Intel Xeon).", "r²SCAN+rVV10 single point with electric field gradients on a coarser k-mesh as a check (14 atoms, 225 k-points): 3.0 min on 4 vCPUs (Intel Xeon).", "r²SCAN+rVV10 single point (14 atoms, 225 k-points): 34 s on 16 vCPUs (Intel Xeon).", "Together these used 46 vCPU-minutes."]}}